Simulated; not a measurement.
{"step": "CH2CH(CH2)NC(CH2)NC(CH2)CH2* → CH2C(CH2)NC(CH2)N* + CH2CHCH2*", "face": "NiSi(010)", "about": "Part of a network of reactions for the thermal atomic layer deposition of NiSi on itself. The slab was cut from the crystal at rev-vdW-DF2's lattice (a = 5.156, b = 3.364, c = 5.600 Å), and is 6.7 Å thick, with its lowest 40% of atoms held and Ni and Si outermost. In rev-vdW-DF2 its surface energy is 16% above that of the lowest face that was tried, (111), at chemical potentials midway between those of the film's equilibria with its two neighbouring solids. In rev-vdW-DF2's tests of this slab with Cl, CO and an adatom, a finer k-mesh than the energies' moved an energy of adsorption by up to 0.01 eV (0.9%), a wider cell (where the site was the same) by 0.05 eV (3.9%), and more held layers by 0.03 eV (2.3%), where the percentages are of those energies' mean size. Large adsorbates in the wide cell also shift the top atoms sideways, by up to 0.5 Å, which those tests don't cover. ", "method": "Plane-wave PAW DFT in our DFT code. rev-vdW-DF2 made the structures and vibrations, from starts that learned potentials proposed, and r²SCAN+rVV10, optB88-vdW and RPBE are single points on those structures. optB88-vdW is close kin to rev-vdW-DF2, so their agreement shows little, and RPBE has no dispersion, so it binds large fragments too weakly. A star marks what is adsorbed. Each fragment is alone in its cell on a clean face, where a film that grows is crowded and rough. Energies are electronic, with no zero-point energy unless they say so. The slab is Ni60Si60, with its lowest 48 atoms held, in a cell of 1.73 nm² by 25 Å, with a dipole correction. Its k-mesh is 2×2 shifted for structures and 3×3 shifted for energies, which are extrapolated from a Gaussian smearing of 0.2 eV. Each energy had a search for lower electronic states. rev-vdW-DF2's also tested for a magnet, and the other methods have spin only where it found one. Wavenumbers are with the slab held still, so by the reduced mass the stretch of a bond to one of its atoms is too low, by up to about half where that atom is much the lighter. Reactants and products are each at their lowest found, and apart, from runs that aren't among those timed here. Atoms count as bonded within 1.22 times the sum of their covalent radii plus 0.1 Å, and hollows of different stacking aren't told apart.", "search": "The learned potential PET-MAD began 18 scans and 40 guesses with the bonds half made, and refined the lowest, which it also tried at 24 other places. Another learned potential climbed from 32 copies of the lowest tops. A second search began from a low pose of CH2CH(CH2)NC(CH2)NC(CH2)CH2* that DFT had relaxed. DFT tried 4 of the lowest paths, and a lower one may exist. Moves between sites and conformers are taken to be faster than the step. One calculator jumped between all these structures, which is the likely cause of any warning on its trajectory's energy.", "known_errors": ["Against 15 barriers of small molecules on Ru, Rh, Ir and NiAl, derived from measurements (three are those of functionals that match molecular beams, one of them RPBE), the mean absolute error was 0.41 eV (46% of the mean size) in rev-vdW-DF2, 0.50 (55%) in r²SCAN+rVV10, 0.35 (39%) in optB88-vdW and 0.16 (18%) in RPBE. On average rev-vdW-DF2 put the 7 from the gas 0.56 eV (77%) too low, the 5 splittings on the surface 0.29 eV (31%) too low and the 3 recombinations 0.28 eV (22%) too high. In rev-vdW-DF2, 29 differences between them of over 0.2 eV (0.87 on average) were 58% off, and 86% had the right sign. So rev-vdW-DF2 missed our pass mark (0.2 eV and 25%, with differences under 50% off and 85% right in sign). RPBE met it. Trends between faces are barely tested. No measured case had a halogen, a precursor or a large ligand, or was on Mo or a silicide.", "A random 162 steps were searched again on PET-MAD alone, about three times as hard and from another seed. In rev-vdW-DF2 its top was over 0.1 eV lower (about 14% of a typical barrier) in 24, and that much higher in 11. Only 10 of the lower ones were converged saddles that lead to the products, and those were at most 0.5 eV lower.", "As a test of the program alone, VASP made r²SCAN+rVV10 single points on the same structures for 1099 steps of smaller fragments without spin. Its barriers differed from our DFT code's by a mean 0.004 eV (0.6% of their mean size), and by at most 0.03."], "outcome": "The top is a saddle that was converged on DFT's forces, with a negative curvature along its mode. DFT relaxations from its two sides gave the structures before and after it. Those could stop at 0.05 eV/Å, so either may be a shelf and no true minimum.", "top_above_the_reactants_eV": {"rev-vdW-DF2": 0.96, "r²SCAN+rVV10": 1.01, "optB88-vdW": 0.92}, "reaction_energy_eV": {"rev-vdW-DF2": 0.18, "r²SCAN+rVV10": 0.04, "optB88-vdW": 0.09, "signs": "agree"}, "rates": {"about": "By transition-state theory, at kT/h over the highest in free energy of the top and the two sides, with no tunnelling, diffusion or count of equivalent paths. Where two fragments meet, a constant is per site, and is to be multiplied by both coverages. The adsorbate's atoms vibrate harmonically on a rigid slab, with imaginary modes and those under 50 cm⁻¹ raised to that, which understates the entropy of what is loosely bound.", "°C": [200, 300, 400], "forward": {"rev-vdW-DF2_zero_point_change_to_the_top_eV": -0.09, "rev-vdW-DF2_prefactor_over_the_top_at_300_°C_per_s": "2.2e+13", "log10_rate_constant_per_s": {"rev-vdW-DF2": [3.9, 5.7, 6.9], "r²SCAN+rVV10": [3.4, 5.2, 6.5], "optB88-vdW": [4.4, 6.0, 7.2], "RPBE": [6.1, 7.4, 8.4], "range": [2.7, 2.2, 1.9], "range_without_RPBE": [1.0, 0.8, 0.7]}}, "backward": {"rev-vdW-DF2_zero_point_change_to_the_top_eV": -0.01, "rev-vdW-DF2_prefactor_over_the_top_at_300_°C_per_s": "2.1e+13", "log10_rate_constant_per_s": {"rev-vdW-DF2": [5.0, 6.5, 7.6], "r²SCAN+rVV10": [3.0, 4.9, 6.2], "optB88-vdW": [4.5, 6.1, 7.3], "RPBE": [6.7, 8.0, 8.8], "range": [3.7, 3.1, 2.6], "range_without_RPBE": [2.0, 1.6, 1.4]}}}, "in_rev-vdW-DF2": {"apart": {"CH2CH(CH2)NC(CH2)NC(CH2)CH2*": "C to 1 Si (×2); C to 1 Ni (×3); N to 1 Si (×2)", "CH2CHCH2*": "C to 1 Si (×3)", "CH2C(CH2)NC(CH2)N*": "C to 1 Ni; C to 1 Si (×2); N to 1 Ni; N to 2 Si"}, "along_the_path": {"before": {"eV_against_the_top_on_the_structures_mesh": -0.98, "parting_N13–C14_Å": 1.49, "bonded": "C to 1 Si (×2); C to 1 Ni (×3); N to 1 Si (×2)"}, "top": {"eV_against_the_top_on_the_structures_mesh": 0.0, "parting_N13–C14_Å": 2.21, "bonded": "C to 1 Si (×2); C to 1 Ni (×3); N to 1 Si (×2)"}, "after": {"eV_against_the_top_on_the_structures_mesh": -0.26, "parting_N13–C14_Å": 2.82, "bonded": "C to 1 Si (×2); C to 1 Ni (×4); N to 1 Si (×2)"}}, "at_the_top": {"bonds_to_the_slab_Å": {"C1–Si(s)": [1.92], "C5–Ni(s)": [2.21], "N8–Si(s)": [1.81], "C10–Ni(s)": [2.13], "N13–Si(s)": [1.72], "C16–Si(s)": [1.96], "C19–Ni(s)": [2.13]}, "own_bonds_Å": {"C1–C4": 1.5, "C4–C5": 1.4, "C4–N8": 1.38, "N8–C9": 1.46, "C9–C10": 1.43, "C9–N13": 1.31, "C14–C16": 1.48, "C14–C19": 1.41}, "bader_charge_e": -2.91, "bader_charges_e": {"C1": -0.61, "C4": 0.41, "N8": -1.41, "C9": 0.87, "C10": -0.16, "N13": -1.53, "C14": 0.06, "C16": -0.58, "C19": -0.19}, "work_function_eV": {"clean": 5.02, "with_it": 4.44}, "d_band_centre_of_the_bonded_atoms_when_clean_eV": -1.77, "largest_move_of_a_slab_atom_Å": 0.44, "wavenumbers_cm-1": "251i 126 141 163 178 223 240 257 270 307 345 377 391 398 417 449 474 504 542 618 629 633 664 696 699 706 747 795 830 834 868 901 922 951 1006 1032 1035 1045 1074 1075 1155 1177 1212 1272 1347 1351 1388 1394 1409 1429 1463 1484 2904 2929 2970 2991 3025 3031 3035 3040 3073 3119 3130", "structure_Å": "C1 0.00 0.00 1.77; H2 -0.62 0.90 1.83; H3 0.79 0.03 2.54; C4 -0.80 -1.27 1.87; C5 -0.14 -2.47 2.15; H6 -0.72 -3.38 2.30; H7 0.81 -2.39 2.69; N8 -2.12 -1.12 1.53; C9 -3.20 -2.07 1.78; C10 -4.43 -1.41 2.08; H11 -4.36 -0.47 2.63; H12 -5.26 -2.06 2.37; N13 -3.07 -3.35 1.52; C14 -4.24 -4.98 2.43; H15 -3.91 -4.43 3.31; C16 -5.63 -4.74 2.00; H17 -6.12 -3.96 2.61; H18 -6.22 -5.67 2.14; C19 -3.53 -6.15 2.07; H20 -4.17 -7.01 1.83; H21 -2.67 -6.40 2.71; Si(s) 0.78 -0.31 0.04; Ni(s) 0.75 -2.64 0.13; Si(s) -2.73 -0.41 -0.02; Ni(s) -4.97 -0.75 0.13; Si(s) -2.59 -4.14 0.07; Si(s) -6.14 -4.34 0.14; Ni(s) -2.68 -6.40 0.13"}}, "notes": ["Whatever has over nine atoms other than H is in a wider cell than the rest. Each energy is taken against its own cell's clean slab."], "doubts": ["Some of these results are doubtful; see the notes after them."], "notes_on_the_results": {"doubts": ["CH2C(CH2)NC(CH2)N* moves an atom of the slab by 1.45 Å, so it doesn't simply lie on the face as that was cut."]}, "run_times": ["a search for a fragment's poses with the learned potential PET-MAD (141 atoms): 1,154 s on 16 vCPUs (AMD EPYC).", "a search for a step's saddles with the learned potential PET-MAD, 2 runs (141 atoms): 1,043 to 1,392 s each on 16 vCPUs (AMD EPYC).", "rev-vdW-DF2 search for a saddle and its ends in our DFT code, with the learned potential PET-MAD choosing the steps, 3 runs (141 atoms): 1,112 to 3,733 s each on 16 vCPUs (AMD EPYC, Intel Xeon).", "rev-vdW-DF2 relaxation of a slab in our DFT code (120 atoms): 128 s on 16 vCPUs (Intel Xeon).", "rev-vdW-DF2 single point on a slab in our DFT code, with a search for lower electronic states, 3 runs (120 to 141 atoms): 95 to 746 s each on 16 vCPUs (AMD EPYC, Intel Xeon).", "r²SCAN+rVV10 single point on a slab in our DFT code, with a search for lower electronic states, 2 runs (120 to 141 atoms): 350 to 472 s each on 16 vCPUs (AMD EPYC, Intel Xeon).", "optB88-vdW single point on a slab in our DFT code, with a search for lower electronic states, 2 runs (120 to 141 atoms): 111 to 124 s each on 16 vCPUs (AMD EPYC, Intel Xeon).", "RPBE single point on a slab in our DFT code, with a search for lower electronic states, 2 runs (120 to 141 atoms): 113 to 119 s each on 16 vCPUs (AMD EPYC, Intel Xeon).", "searches for saddles and their ends with a learned potential, and not DFT (141 atoms): 27 s on one shared H100.", "rev-vdW-DF2 force constants of an adsorbate by finite differences in our DFT code, 4 runs (141 atoms): 986 to 2,885 s each on 16 vCPUs (AMD EPYC, Intel Xeon)."]}